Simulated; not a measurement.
{"formula": "ScIrAl", "space_group": "Pnma", "property": "Mössbauer parameters", "of": {"nucleus": "193Ir"}, "method": {"name": "r²SCAN", "program": "dft", "known_error": "These runs use's own PAW data, which differ from the ground state's."}, "notes": ["Spin–orbit coupling is left out, which can move the gradients at and beside Ir. In our tests it moved some heavy elements' by next to nothing, and Bi's in Bi₂Se₃ by over half."], "structure": {"cell": {"a": 6.43, "b": 4.163, "c": 7.641}, "sites": [["Sc", "4c", 0.0306, 0.25, 0.1748], ["Ir", "4c", 0.2588, 0.25, 0.8755], ["Al", "4c", 0.1428, 0.25, 0.5568]], "relaxed_in": "r²SCAN", "starting_structure": "a calculated one from the Open Quantum Materials Database"}, "values": {"sites": {"Ir": {"isomer_shift_mm_per_s": 1.84, "quadrupole_splitting_mm_per_s": 3.46, "Vzz_1e21_V_per_m2": 22.1, "asymmetry": 0.28, "Vzz_axis": "at 37° to its shortest bond (to Al)"}}}, "ground_state": {"method": "r²SCAN", "program": "dft", "energy_above_hull_meV_per_atom": 21, "magnetic_order": "none"}, "notes_on_the_results": {"notes": ["The parameters are for atoms at rest. Velocities are for the γ ray of 73 keV. The splitting has the sign of eQVzz, for the ground level's tabulated quadrupole moment Q of +751 mb (Stone, IAEA, INDC(NDS)-0833, 2021).", "By Löwdin's projections in the DFT code, Ir's d orbitals hold 8.25 electrons, and dxy + dx²−y² − (dxz + dyz)/2 − dz² is −0.03, with z along the axis of Vzz. These counts move charge from anions to cations, so they compare only between sites with like neighbours, and to about 0.03 electron. A positive imbalance makes Vzz more positive, but uneven p orbitals, which aren't counted, often outweigh it.", "The isomer shift is against Ir metal, from the density at the nucleus by a straight line that is fitted to the measured shifts of 7 sites. So few sites make the known error itself unsure, and five of them are complex ions, which we calculated in salts of our own choice."]}, "run_times": {"this_property": ["r²SCAN single point with electric field gradients (12 atoms, 910 k-points): 1.7 min on 4 vCPUs (Intel Xeon).", "r²SCAN single point with electric field gradients on a coarser k-mesh as a check (12 atoms, 420 k-points): 32 s on 4 vCPUs (Intel Xeon).", "r²SCAN single point (12 atoms, 420 k-points): 33 s on 4 vCPUs (AMD EPYC).", "Together these used 11 vCPU-minutes."]}}